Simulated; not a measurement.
{"formula": "P2N6H10S", "space_group": "P2_1/c", "property": "point defect", "of": {"defect": "interstitial S"}, "method": {"name": "r²SCAN+rVV10 supercell at one k-point, searched from several starting structures in PBEsol, corrected for its size, and set against HSE06's band edges", "program": "VASP 6.6.1, with our DFT code for the band edges and the permittivity, and pydefect 0.10.1 for the correction"}, "notes": ["Charges from +2 to −2 were calculated, in a supercell of 152 atoms whose images lie 11.7 Å apart. There, at one mean-value k-point, away from Γ, VASP relaxed 22 defect structures with PBEsol, and then, with r²SCAN+rVV10, the best at each charge that the defect held. A relaxation stops, often at its first step in the second functional, once it is predicted to gain under 4 meV more in the first or 8 meV in the second, and that gain is counted. One that runs out of steps may have up to 50 meV left. The size correction (after Kumagai and Oba) uses a static permittivity of 4.4 to 6.3 by axis.", "Each charge's spin was chosen at a k-point that splits degenerate levels, and in PBEsol unless another came close there, so a higher one may be the true one. Only its likeliest places were calculated, so a lower one may have been missed. Only the nearest neighbours are listed, so longer bonds may be left out.", "The remaining notes are on the crystal's structure and ground state.", "In a crystal of molecules, the gap in r²SCAN+rVV10 was typically 35 to 45% narrower than by G₀W₀ in our tests."], "caution": "Some of these results are doubtful; see the notes after them.", "structure": {"cell": {"a": 9.954, "b": 7.555, "c": 9.862, "beta": 107.38}, "sites": [["P", "4e", 0.1345, 0.0851, 0.2152], ["P", "4e", 0.3074, 0.6985, 0.6583], ["N", "4e", 0.0125, 0.5631, 0.2424], ["N", "4e", 0.0803, 0.2203, 0.0761], ["N", "4e", 0.1689, 0.6159, 0.6813], ["N", "4e", 0.2995, 0.5895, 0.1267], ["N", "4e", 0.339, 0.6026, 0.523], ["N", "4e", 0.4389, 0.6881, 0.8076], ["H", "4e", -0.0053, 0.1758, -0.0031], ["H", "4e", 0.0186, 0.0389, 0.6769], ["H", "4e", 0.0581, 0.6766, 0.2208], ["H", "4e", 0.1569, 0.242, 0.5329], ["H", "4e", 0.2691, 0.542, 0.0261], ["H", "4e", 0.263, 0.5242, 0.4601], ["H", "4e", 0.2971, 0.4998, 0.2027], ["H", "4e", 0.3993, 0.6631, 0.4693], ["H", "4e", 0.4516, 0.5649, 0.8517], ["H", "4e", 0.4687, 0.2347, 0.7032], ["S", "4e", 0.2975, 0.2078, 0.3538]], "relaxed_in": "r²SCAN+rVV10", "starting_structure": "a calculated one from the Materials Project"}, "values": {"stable_charges": null, "transition_levels": null, "formation_energy_with_fermi_level_at_valence_band_top_eV": null, "formation_energy_with_fermi_level_in_mid_gap_eV": null}, "ground_state": {"method": "r²SCAN+rVV10", "program": "our DFT code", "energy_above_hull_meV_per_atom": 0, "magnetic_order": "none"}, "notes_on_the_results": {"notes": ["The band edges are HSE06's, by our DFT code, 5.7 eV apart. Aligned by the mean electrostatic potential, HSE06's valence-band top lies 0.50 eV below r²SCAN+rVV10's, and its conduction-band bottom 0.39 eV above r²SCAN+rVV10's, whose gap is 4.76 eV with the supercell's settings. Unless it is said below, a deep level stays put while those edges move, so its depth changes by that edge's shift.", "The defect's levels aren't settled, since at a charge of +2 and −1 a run didn't finish or didn't settle.", "The study goes on without counting those runs of the defect, so none of the numbers below is settled. The perfect crystal itself may gain by the distortion that one of the defect's states sets off. As the Fermi level rises through the gap, the defect's charge goes from +2 to +1, then 0, then −2. (+2/+1) lies 0.27 eV above the valence-band top and 5.38 eV below the conduction-band bottom. (+1/0) lies 0.77 eV above the valence-band top and 4.88 eV below the conduction-band bottom. (0/−2) lies 3.38 eV above the valence-band top and 2.27 eV below the conduction-band bottom. It takes more than one electron at once (negative U), and there the charge −1 lies 0.66 eV higher.", "At a charge of −2, it has 1 P at 2.03 Å and 2 H at 2.40 to 2.46 Å, and one N atom has moved 1.8 Å away from it. At a charge of 0, it has 1 S at 2.03 Å and 3 H at 2.20 to 2.31 Å, and 2 H atoms have moved 0.7 to 0.9 Å away from it. At a charge of +1, with one unpaired electron and 85% of the atoms' spin on two S, it has 1 S at 1.95 Å and 2 H at 2.37 Å, and 2 H atoms have moved 0.8 Å away from it. At a charge of +2, it has 1 N at 1.82 Å, 1 S at 2.00 Å and 1 H at 2.15 Å, and 3 H atoms have moved 1.0 to 1.2 Å off their sites.", "Formation energy, not settled: 2.14 eV with the Fermi level in mid-gap (1.10 eV at the valence-band top and −2.41 eV at the conduction-band bottom), with a chemical potential, counted from the element at 0 K, of −0.88 eV for S, in equilibrium with elemental P, solid P₃N₉H₁₂ from the Materials Project, solid PN₃H₆S from the Materials Project and solid (NH₄)₂S from OQMD. By these energies the crystal can't form from H₂ and N₂ at 1000 K and 1 bar (−0.71 eV for H and −1.03 eV for N), so the growth that needs the least of those gases is taken, whether or not it is the best. Where the energy is below zero, the defect would form until it had moved the Fermi level.", "At a charge of +1 the defect can capture an electron from the conduction-band bottom, which frees 4.88 eV. Its luminescence isn't settled, since its levels aren't, so these numbers are only for information. The atoms then move, by 2.8 amu^½ Å in mass-weighted distance, and give 0.74 eV to phonons, so the emission peaks at 4.14 eV. Of that relaxation, 0.26 eV is the correction for the cell's size, mostly for the ions' polarisation beyond it. The motion and its forces are only those within the cell. By the forces that set off that motion, the phonons' mean energy is 104 meV, and so the Huang–Rhys factor is 7.1. That makes the band 0.65 eV wide at half its height in the cold, and 0.67 eV at 300 K. The two states' parabolas cross 5.8 eV up, which is the classical barrier to capture without light. Any error in HSE06's gap passes into these energies.", "At a charge of +2 and −1 at least one starting structure didn't settle, or rearranged the whole cell, and is left out. That near the valence-band top, and at so high a charge, (+2/+1) may not lie in the gap at all, given the error of the correction for the cell's size."], "on_the_method": {"known_error": "This sort of defect wasn't checked systematically, but donors' levels deeper than 0.1 eV were 0.4 eV from measured ones on average, and anion vacancies' 0.6 eV; formation energies were 0.5 eV off for Schottky and Frenkel pairs, nearly all in halides, and a like calculation of neutral oxygen vacancies was 0.8 eV off."}}, "run_times": {"this_property": ["Our DFT code, r²SCAN single point, 2 runs (76 atoms): 9 s (18 k-points) and 29 s (60 k-points) on 16 vCPUs (Intel Xeon).", "Our DFT code, r²SCAN single point with band energies, 3 runs (76 atoms): from 8 s (18 k-points, bands at 5 k-points) to 42 s (18 k-points, bands at 68 k-points) on 16 vCPUs, summing to 73 s.", "Our DFT code, HSE06 single point (76 atoms, 8 k-points): 89 s on 32 vCPUs (Intel Xeon).", "Our DFT code, r²SCAN DFPT Γ-point phonons, permittivity and Born charges with their ground state (76 atoms, 18 k-points, further k-points of its own for the field's response): 4.8 min on 16 vCPUs (Intel Xeon).", "pydefect, finite-size charge corrections, 28 runs: 2 to 4 s each on 4 vCPUs, summing to 66 s.", "Its runs, timed or not, include those on the perfect crystal, and any on an element, but not those behind its hull of competing phases."]}}